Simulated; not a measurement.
{"formula": "YScO3", "space_group": "P6_3/mmc", "property": "electronic permittivity and Born charges", "method": {"name": "HSE06 perturbation theory, with the ions held, on the structure from r²SCAN", "program": "dft", "known_error": "In our tests of HSE06 on 19 crystals without moments, the electronic permittivity was typically 2% from the measured one, and at worst 35% too low."}, "notes": ["The indices and the reflectance, at normal incidence, hold well below the gap and above the vibrations, and the polarisability is by Clausius and Mossotti's relation. A single permittivity is a mean over directions, and the single index and the reflectance follow from the mean electronic permittivity. The principal indices are listed lowest first, and the birefringence is their spread.", "Tensors have x along a and y in the plane of a and b, and a Born tensor is that of the atom at its site's listed position, with a row for each direction of the field. An element's sites are numbered in the structure's order.", "The structure's stability wasn't tested in HSE06.", "The remaining notes are on the crystal's structure and ground state.", "The gap in r²SCAN is typically 20 to 30% too narrow, by our tests."], "caution": "The crystal's structure or ground state is in some doubt; see the notes after the results.", "values": {"electronic_permittivity": 3.7, "refractive_index": 1.92, "principal_refractive_indices": [1.921, 1.921, 1.927], "birefringence": 0.006, "reflectance_below_the_gap": 0.1, "electronic_polarisability_Å3_per_formula_unit": 7.64, "electronic_permittivity_tensor": [[3.69, 0, 0], [0, 3.69, 0], [0, 0, 3.71]], "born_charges_e": [{"site": "Y", "mean": 3.8, "tensor": [[3.99, 0, 0], [0, 3.99, 0], [0, 0, 3.41]]}, {"site": "Sc", "mean": 3.58, "tensor": [[3.27, 0, 0], [0, 3.27, 0], [0, 0, 4.19]]}, {"site": "O1", "mean": -2.33, "tensor": [[-2.64, 0, 0], [0, -2.64, 0], [0, 0, -1.69]]}, {"site": "O2", "mean": -2.53, "tensor": [[-2.31, 0, 0], [0, -2.31, 0], [0, 0, -2.95]]}]}, "structure": {"cell": {"a": 3.566, "c": 12.27}, "sites": [["Y", "2a", 0, 0, 0], ["Sc", "2c", "1/3", "2/3", 0.25], ["O", "2b", 0, 0, 0.25], ["O", "4f", "1/3", "2/3", 0.0825]], "relaxed_in": "r²SCAN", "starting_structure": "a calculated one from the Materials Project"}, "ground_state": {"method": "r²SCAN", "program": "dft", "energy_above_hull_meV_per_atom": 37, "magnetic_order": "none"}, "notes_on_the_results": {"notes": ["The remaining notes are on the crystal's structure and ground state.", "Another structure of this formula, one from the Materials Project in space group Pnma, lies 21 meV per atom below the crystal."]}, "run_times": {"this_property": ["HSE06 single point (10 atoms, 32 k-points): 11 s on 16 vCPUs (AMD EPYC).", "HSE06 DFPT permittivity and Born charges with their ground state (10 atoms, 32 k-points, 32-point k-mesh for the field's response in a reduced basis, 128-point k-mesh for the sum of the electric susceptibility, 16-point k-mesh for the exact exchange in that response): 12 min on 16 vCPUs (AMD EPYC).", "Together these used 3.4 vCPU-hours."]}}